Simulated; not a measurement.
{"formula": "Cs3La3PuO8", "space_group": "R-3m", "property": "refractive index and optical absorption", "method": {"name": "r²SCAN by independent particles, moved to HSE06's gap, without excitons, local fields, phonons or spin–orbit coupling", "program": "dft", "known_error": "We have no test on magnets, and in our tests on 54 other crystals with direct gaps over 1.2 eV, it missed the refractive index measured below the gap by 3% on average."}, "notes": ["Spin–orbit coupling, which is left out, splits a partly filled f shell, and may change the gap and this spectrum markedly.", "The onsets share the error of HSE06's gap. We have no test on such magnets, and in our tests on four magnetic dioxides of actinides HSE06 missed the measured gap by 0.3 eV on average.", "Coordinates of k are in the reciprocal axes of the conventional cell.", "The remaining notes are on the crystal's structure and ground state.", "A partly filled 5f shell has several states in r²SCAN, and a calculation can end in one that is up to 0.1 eV per atom above the lowest, with another gap and another ranking of the magnetic orders.", "r²SCAN puts the filled 5f levels of plutonium too high and the empty ones too low, so the real gap may be much wider than r²SCAN's, as it was by 1.5 to 2 eV in our tests of three dioxides.", "r²SCAN can choose the wrong magnetic order, or give one to a crystal that really has none."], "caution": "Some of these results are doubtful; see the notes after them.", "values": {"refractive_index_at_long_wavelengths": 1.82, "electronic_permittivity": 3.33, "refractive_index_at_589_nm": 1.86, "refractive_index_at_589_nm_by_polarisation": {"across c": 1.89, "along c": 1.78}, "birefringence_at_long_wavelengths": 0.102, "birefringence_at_589_nm": 0.113, "abbe_number": 37, "onset_of_direct_absorption_at_1_per_μm_eV": 3.31, "onset_above_band_gap_eV": 0.23, "onset_of_direct_absorption_at_10_per_μm_eV": 5.7, "direct_absorption_at_589_nm_per_μm": 0, "efficiency_of_an_ideal_solar_cell_0.5_μm_thick_by_direct_absorption_percent": 1.3}, "structure": {"cell": {"a": 7.404, "c": 20.869}, "sites": [["Cs", "9d", 0.5, 0, 0.5], ["La", "9e", 0.5, 0, 0], ["Pu", "3a", 0, 0, 0], ["O", "6c", 0, 0, 0.2783], ["O", "18h", 0.1544, 0.8456, 0.0528]], "relaxed_in": "r²SCAN", "starting_structure": "a calculated one from the Alexandria database"}, "ground_state": {"method": "r²SCAN", "program": "dft", "energy_above_hull_meV_per_atom": 19, "magnetic_order": "ferromagnetic", "kind_of_order_is_decided_in_this_method": false}, "notes_on_the_results": {"notes": ["Every transition is moved up by 1.90 eV, which makes the least direct gap 3.17 eV, as in HSE06. The band gap in HSE06 is 3.08 eV, and without phonons nothing is absorbed between the two.", "The transition across r²SCAN's least direct gap, at the zone-boundary point k = (0, 0, 1.5), is forbidden or nearly so: its Kane energy 2|p|²/m is under 0.01 eV. No transition at that point up to 3.0 eV higher has a mean Kane energy of 1 eV.", "Some polarisation reaches 1 per μm at 3.29 eV, but from 4.07 to 4.31 eV none does, and only at 4.96 eV do they all. By axis, it is first reached at 3.29 eV across c and 4.79 eV along c. In between, the strongest absorption falls back to 0.15 per μm, at 3.64 eV.", "Up to 10 eV, the mean ε₂, smoothed by 0.1 eV, has a peak of 3.5 at 8.7 eV.", "Sunlight (AM1.5G) offers 1.4 mA/cm² above the band gap of 3.08 eV, of which a film 500 nm thick on a mirror, with no reflection at its front, absorbs 0.5 by direct transitions. With only the radiative loss of a perfect absorber with that gap, a film's efficiency would be 1.3%. That is as uncertain as the absorption near the edge.", "The shift exceeds the gap that it corrects, so the strength of the absorption near the edge is uncertain. Where that absorption is strong, the index is uncertain too, even at long wavelengths. In a magnet one shift for all transitions is crude, and those within an ion's own shell, which colour many such crystals, are missing. Its magnetic order, with its orbitals, has less symmetry than the given structure, and so adds to any difference between polarisations. Domains, or warmth, would average that part out. With Pu, spin–orbit coupling could lower the edge by anything from almost nothing to about 1.2 eV, and no value from this spectrum is corrected for that. If p, d or f levels of Pu form a band edge, spin–orbit coupling mixes them, which can brighten a weak or forbidden transition, though not one that parity forbids, and can shrink the spread between polarisations. r²SCAN misplaces the f levels of La and Pu, so the transitions from or to them are unreliable.", "The order of its spins splits polarisations that the given structure makes alike, so the spread of the onsets is unsure, and the birefringence may owe something to that order.", "A weaker band lies below the main absorption, and the onset at 1 per μm may be either's.", "The remaining notes are on the crystal's structure and ground state.", "The ground state's moments on plutonium are the spins alone, without the orbital moments that spin–orbit coupling brings. The real moments on plutonium, and their order, may be quite different, or they may vanish.", "The magnetic order is undecided, since the lowest states are too close to rank with confidence.", "The gap depends on the order: in r²SCAN and on the same k-points, another state, with opposed spins and no net moment, has a gap that is 0.08 eV wider.", "A distortion to a lower symmetry shifts atoms by up to 0.01 Å, which is averaged out in the structure that is given."]}, "run_times": {"this_property": ["HSE06 single point with band energies, 2 runs (15 atoms, 3×3×3 k-mesh, bands at 5 k-points, spin-polarised): 18 to 21 min each on 16 vCPUs (Intel Xeon).", "PBEsol+U single point, 2 runs (15 atoms, 8 k-points, spin-polarised): 22 to 33 s each on 4 vCPUs (Intel Xeon).", "PBEsol+U search for the lowest filling of the orbitals (15 atoms, 8 k-points, spin-polarised, light settings): 74 s on 4 vCPUs (Intel Xeon).", "r²SCAN single point with independent-particle optics, 2 runs (15 atoms, 5×5×5 k-mesh, spin-polarised): 81 s (1 k-point for the optics, 70 empty bands) and 22 min (111 empty bands, k·p interpolation between the k-points) on 16 vCPUs (Intel Xeon).", "Together these used 17 vCPU-hours."]}}